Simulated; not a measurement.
{"formula": "CsAgO", "space_group": "I4/mmm", "property": "point defect", "of": {"defect": "interstitial H"}, "method": {"name": "HSE06 supercell at one k-point, with the atoms held where r²SCAN+rVV10 left them after a search in PBEsol, and corrected for its size", "program": "VASP 6.6.1, with our DFT code for the band gap and the permittivities, and pydefect 0.10.1 for the correction"}, "notes": ["Charges from +1 to −1 were calculated, in a supercell of 48 atoms whose images lie 11.8 Å apart. There, at one mean-value k-point, away from Γ, VASP relaxed ten defect structures with PBEsol, and then, with r²SCAN+rVV10, the best at each charge that the defect held. A relaxation stops, often at its first step in the second functional, once it is predicted to gain under 4 meV more in the first or 8 meV in the second, and that gain is counted. One that runs out of steps may have up to 50 meV left. The size correction (after Kumagai and Oba) uses a static permittivity of 6.4 to 7.0 by axis.", "Only its likeliest places were calculated, so a lower one may have been missed. Only the nearest neighbours are listed, so longer bonds may be left out.", "The remaining notes are on the crystal's structure and ground state.", "A measured crystal that otherwise matches it is reported with a distortion to a lower symmetry, which the calculated one lacks.", "r²SCAN+rVV10 puts Cu's and Ag's filled d levels too high, so such a compound's gap is typically 0.8 to 1.5 eV too narrow, and can close."], "caution": "Some of these results are doubtful; see the notes after them.", "structure": {"cell": {"a": 10.131, "c": 6.129}, "sites": [["Cs", "8i", 0.3036, 0, 0], ["Ag", "8h", 0.3572, 0.3572, 0], ["O", "8j", 0.2144, 0.5, 0]], "relaxed_in": "r²SCAN+rVV10", "starting_structure": "a measured one from the Crystallography Open Database"}, "values": {"host_band_gap_eV": 2.75, "stable_charges": null, "transition_levels": [{"charges": "+1/-1", "above_valence_band_eV": null, "below_conduction_band_eV": null}]}, "ground_state": {"method": "r²SCAN+rVV10", "program": "our DFT code", "energy_above_hull_meV_per_atom": 0, "magnetic_order": "none"}, "notes_on_the_results": {"notes": ["VASP then ran HSE06 on three of the defect's structures and on the perfect cell, with the atoms held. Those are the states that were stable in r²SCAN or might become so, and the hybrid hasn't tested any other charge. The valence-band top is the perfect cell's highest level, moved by r²SCAN's step from its k-point to the true top, and the gap of 2.7 eV is HSE06's by our DFT code.", "As the Fermi level rises through the gap, the defect's charge seems to go from +1 to −1. (+1/−1) isn't settled: at a charge of 0, the study in r²SCAN, with self-interaction taken out, traps its electron, and the hybrid binds it less than that study does, and by under 0.6 eV if at all, on a structure from that study. Whatever that state's energy, the charges +1 and −1 cross 2.36 eV above the valence-band top and 0.39 eV below the conduction-band bottom, so the donor level is at least that deep. The charge of −1 may not be stable at all, since the state at a charge of 0 may lie lower.", "Counting from the valence-band top, the study from r²SCAN+rVV10's energies, in the same gap, has (+1/0) at 1.92 eV; (0/−1) unsettled at 2.39 eV. That study's energy at a charge of 0 isn't plain r²SCAN's, whose self-interaction tends to spread a carrier. The trapped electron's energy is taken from its orbital, as calculated in the same structure without that carrier. Not all of that study's levels are settled.", "At a charge of +1, it has 1 O at 0.97 Å. At a charge of −1, it has 2 Ag at 2.04 Å and 1 Cs at 2.99 Å.", "With self-interaction taken out, the study in r²SCAN traps an electron 0.83 eV from the conduction-band bottom, at a charge of 0. Methods can differ by half an eV or more on such a carrier, even on one structure.", "These further numbers aren't settled. A state at a charge of 0 isn't counted, since a carrier is bound less than in r²SCAN with its self-interaction taken out. If it is counted, then by HSE06's own states, at +1, 0 and −1, the metastable (+1/0) lies 0.33 eV below the conduction-band bottom.", "HSE06 often makes so wide a gap too narrow, by a few tenths of an eV or, in the widest, by over 2 eV, so levels may lie further from one edge or both than is given, and one just inside the true gap may be missed.", "The remaining notes are on the crystal's structure and ground state.", "The crystal's relaxation began in space group I4/m with 12 atoms in the primitive cell, and ended within 0.03 Å of the higher symmetry of space group I4/mmm.", "Learned potentials relaxed some other structures of this formula and put them higher, and DFT didn't calculate them, so one may still be lower."], "on_the_method": {"known_error": "This sort of defect wasn't checked systematically, but donors' levels deeper than 0.1 eV were 0.3 eV from measured ones on average, and anion vacancies' 0.5 eV."}}, "run_times": {"this_property": ["Our DFT code, r²SCAN single point, 2 runs (12 atoms): 8 s (32 k-points) and 17 s (160 k-points) on 4 vCPUs (AMD EPYC).", "Our DFT code, r²SCAN single point with band energies, 2 runs (12 atoms, 32 k-points): 7 s (bands at 3 k-points) and 16 s (bands at 34 k-points) on 4 vCPUs (AMD EPYC).", "Our DFT code, HSE06 single point (12 atoms, 45 k-points): 41 s on 16 vCPUs (AMD EPYC).", "Our DFT code, r²SCAN single point with band energies (12 atoms, 81 k-points, bands at 4 k-points): 13 s on 4 vCPUs (AMD EPYC).", "Our DFT code, r²SCAN DFPT Γ-point phonons, permittivity and Born charges with their ground state (12 atoms, 45 k-points, further k-points of its own for the field's response): 34 s on 16 vCPUs (AMD EPYC).", "pydefect, finite-size charge corrections, 18 runs: 2 s each on 4 vCPUs, summing to 36 s.", "Its runs, timed or not, include those on the perfect crystal, and the semilocal search for the defect's structures."]}}